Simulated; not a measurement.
{"formula": "Co", "space_group": "P6_3/mmc", "property": "the elastic constants, and the bulk, shear and Young's moduli", "method": {"name": "small strains, starting from the crystal as relaxed in AM05", "program": "VASP 6.6.1", "run_in": "AM05", "as_run": ["VASP strained the relaxed crystal, in AM05."], "in_general": "The cell is strained slightly along each independent direction, its atoms are relaxed, and the elastic constants are read from the stresses, in the ground state's own method and magnetic order. The moduli are Hill's means for a dense polycrystal at 0 K. They say how a perfect crystal gives at first, and nothing of when it yields or breaks. Our DFT code, VASP or ABINIT gives the forces and stresses, and our own scripts fit the constants to them. Outside our DFT code they also relax the atoms, and they correct VASP's stress for its cutoff."}, "notes": ["VASP strained the relaxed crystal, in AM05."], "values": {"bulk_modulus_in_GPa": 245, "shear_modulus_in_GPa": 125, "Young's_modulus_in_GPa": 320}, "structure": {"cell": {"a": 2.455, "c": 3.963}, "sites": [["Co", "2c", "1/3", "2/3", 0.25]], "relaxed_in": "AM05", "starting_structure": "a measured one from the Crystallography Open Database"}, "notes_on_the_results": {"notes": ["Elastic constants in GPa (atoms relaxed under strains of about 2%, x along a and y in the plane of a and b): C₁₁ = 420, C₁₂ = 190, C₁₃ = 127, C₃₃ = 478, C₄₄ = 114.", "A polycrystal, by Hill's mean: bulk modulus 245 GPa, shear modulus 125 GPa, Young's modulus 320 GPa, Poisson's ratio 0.28."]}, "run_times": {"this_calculation": ["The learned potential PET-OMat, finite-difference Hessian to precondition DFT's relaxation, 5 runs (2 atoms): 1 to 10 s each on 4 vCPUs (AMD EPYC), summing to 22 s.", "VASP, AM05 relaxation in a fixed cell for the elastic constants, 5 runs (2 atoms, 22,869 k-points, spin-polarised): from 85 s (1 step) to 61 min (3 steps) on 16 vCPUs, summing to 2.0 h.", "Together these used 31 vCPU-hours."]}}